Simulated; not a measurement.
{"formula": "Hg3CdS4", "space_group": "I-42m", "property": "point defect", "of": {"defect": "La on Hg's site", "site": ["Hg", "4d", 0, 0.5, 0.25]}, "method": {"name": "HSE06 supercell at one k-point, with the atoms held where r²SCAN+rVV10 left them after a search in PBEsol, and corrected for its size", "program": "VASP 6.6.1, with our DFT code for the band gap and the permittivities, and pydefect 0.10.1 for the correction", "known_error": "Twenty donors' levels were 0.13 eV from measured ones on average, but the eight deeper than 0.1 eV were 0.3 off and the worst 1.2."}, "notes": ["A shallow level's depth isn't the hybrid's own, since the model takes its mass and permittivity from the study in r²SCAN.", "The remaining notes are on the crystal's structure and ground state.", "The ground state's two gaps alone don't show whether spin–orbit coupling has inverted the bands."], "caution": "Some of these results are doubtful; see the notes after them.", "structure": {"cell": {"a": 5.883, "c": 11.767}, "sites": [["Hg", "2a", 0, 0, 0], ["Hg", "4d", 0, 0.5, 0.25], ["Cd", "2b", 0, 0, 0.5], ["S", "8i", 0.2484, 0.2484, 0.3758]], "relaxed_in": "r²SCAN+rVV10", "starting_structure": "a calculated one from the Alexandria database"}, "values": {"host_band_gap_eV": 0.82, "stable_charges": [1, 0], "transition_levels": [{"charges": "+1/0", "above_valence_band_eV": 0.82, "below_conduction_band_eV": 0.0, "kind": "shallow donor"}]}, "ground_state": {"method": "r²SCAN+rVV10", "program": "our DFT code", "energy_above_hull_meV_per_atom": 35, "magnetic_order": "none"}, "notes_on_the_results": {"notes": ["Charges from +1 to −1 were calculated, in a supercell of 48 atoms whose images lie 11.0 Å apart. There, at one mean-value k-point, away from Γ, VASP relaxed nine defect structures with PBEsol, and then, with r²SCAN+rVV10, the best at each charge that the defect held. A relaxation stops, often at its first step in the second functional, once it is predicted to gain under 4 meV more in the first or 8 meV in the second, and that gain is counted. One that runs out of steps may have up to 50 meV left. The size correction (after Kumagai and Oba) uses a static permittivity of 18.3 to 18.4 by axis, from our DFT code's perturbation theory with r²SCAN. That functional gives this crystal a direct gap of only 0.24 eV, so the permittivity is a rough one, from a coarse k-mesh that avoids the points of high symmetry. Of two sites it is on the one that is lowest at a charge of +1, by 0.00 eV in PBEsol. Its other charges were started only there, and on another site its levels may differ.", "VASP then ran HSE06 on two of the defect's structures and on the perfect cell, with the atoms held. Those are the states that were stable in r²SCAN or might become so, and the hybrid hasn't tested any other charge. The valence-band top is the perfect cell's highest level, moved by r²SCAN's step from its k-point to the true top, and the gap of 0.8 eV is HSE06's by our DFT code. These values leave out spin–orbit coupling, which narrows the ground state's gap by 0.05 eV.", "As the Fermi level rises through the gap, the defect's charge goes from +1 to 0. (+1/0) is shallow: no deeper state of its electron was found, and a hydrogen-like model with a calculated band mass of 0.07 free-electron masses binds it by under 0.01 eV. No negative state was found to be stable in the gap.", "Counting from the valence-band top, the study from r²SCAN+rVV10's energies, in the same gap, has (+1/0) shallow, under 0.01 eV from the conduction-band bottom by a hydrogen-like model.", "At a charge of +1, it has 4 S at 2.74 Å, where Hg had 4 S at 2.55 Å.", "In HSE06 some of the charge is in a band at a charge of 0, so that state is left out.", "Where La has a partly filled d or f shell, its levels are less sure, since its structures and spins are r²SCAN's, and a hybrid too can misplace such a shell. At a charge of −1 the extra electrons spread widely from each of the search's usual starting structures that settled in PBEsol, whose conduction band lies too low. So three distorted starting structures were relaxed again at a k-point where that band lies 0.45 eV higher. The lowest structure that kept those electrons localised was relaxed in r²SCAN+rVV10 at the usual k-point, and kept them there too.", "These further numbers aren't settled. A state at a charge of 0 isn't counted, since some of the charge is in a band. If it is counted, then by HSE06's own states, at +1 and 0, (+1/0) lies 1.21 eV inside the conduction band. The energy of so spread an electron depends on the cell. At its one k-point, the perfect crystal's lowest empty level lies 1.40 eV above the conduction-band bottom, and the electron gains up to 0.11 eV by exchange with itself.", "With so narrow a gap in r²SCAN the bands are far from parabolic, so the band mass is rough, and so is a shallow level's depth. Only the nearest neighbours are listed, so longer bonds may be left out.", "The remaining notes are on the crystal's structure and ground state.", "In r²SCAN+rVV10, a gap as narrow as this crystal's is often half the real one, or less."]}, "run_times": {"this_property": ["Our DFT code, r²SCAN single point, 2 runs (8 atoms): 7 s (200 k-points) and 10 s (75 k-points) on 4 vCPUs.", "Our DFT code, r²SCAN single point with band energies, 3 runs (8 atoms): from 7 s (147 k-points, bands at 3 k-points) to 22 s (147 k-points, bands at 70 k-points) on 4 vCPUs, summing to 37 s.", "Our DFT code, HSE06 single point (8 atoms, 75 k-points): 35 s on 16 vCPUs (AMD EPYC).", "Our DFT code, HSE06 single point with band energies (8 atoms, 75 k-points, bands at 3 k-points): 58 s on 16 vCPUs (AMD EPYC).", "Our DFT code, r²SCAN DFPT permittivity and Born charges with their ground state (8 atoms, 75 k-points): 9.1 min on 4 vCPUs (AMD EPYC).", "Our DFT code, r²SCAN DFPT Γ-point phonons with their ground state (8 atoms, 75 k-points): 7.1 min on 16 vCPUs (AMD EPYC).", "pydefect, finite-size charge corrections, 10 runs: 2 to 3 s each on 4 vCPUs, summing to 21 s.", "Its runs, timed or not, include those on the perfect crystal, and the semilocal search for the defect's structures."]}}